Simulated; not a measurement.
{"material": "amorphous SiO₂/largely crystalline HfO₂ with an oxide layer of Be", "family": "dipole layers between amorphous silica and largely crystalline hafnia", "design": {"dopant": "Be", "codopant": null, "share": 50}, "added_cations_1e14_per_cm2": {"Be": 7.26}, "method": "Learned potentials made this structure. NEP89 quenched the two films, and PET-MAD relaxed them, and then, with every mass set to 25 u, melted the middle of the stack at 5000 K, held it at 3200 K for 4.5 ps, cooled it to 1400 K in 9 ps and then to 100 K, and relaxed it. r²SCAN at 500 eV (PAW, Γ point, dipole correction) then relaxed it for up to 12 steps, towards 0.12 eV/Å. Atoms tagged 0 stayed where the potentials put them, and those tagged 2 moved as one body. The undoped stacks' and crystalline oxides' values were calculated beforehand in the DFT code, with the same PAW files. A threshold shift is the vacuum step of a blank, which is the same stack with a layer of HfO₂, less this stack's.", "check_against_measurements": "This method missed its check: for six elements, differences between mean shifts were 0.32 V off, where 0.25 was allowed and predicting no change gives 0.44. That supports a large change's direction, and not its size. The other quantities are unchecked. No measured shift was compared for Be.", "limits": "There is no silicon channel, gate metal or fixed charge, and the layer was put at the interface by hand. The potentials have no explicit long-range electrostatics. PET-MAD's energies favour large dipoles more than r²SCAN's do, so it probably exaggerates differences between layers. The slab's free faces can set its gap. The melt's height is fixed by an assumed volume for each oxide, which the added thickness mostly repeats.", "note": "This is one small glass. Its step scatters from glass to glass by 0.6 to 1.2 V, depending on the layer, so only the mean of many is a prediction. A state's shares are as the DFT code divides it among the atoms, and another division would give other shares.", "zero_of_the_shifts": "The blank only adds HfO₂ to HfO₂, which should shift nothing, yet its vacuum step lies 0.26 ± 0.05 V from that of the stack with no layer, for an unknown cause. So the zero of these shifts is unsure by about that much, and those from the blank were mostly more negative than the measured ones.", "threshold_shift_of_all_cells_V": {"mean": 0.151, "standard_error": 0.078, "cells": 127, "mean_from_the_stack_with_no_layer": 0.411}, "r2SCAN": {"vacuum_step_hafnia_less_silica_eV": -2.479, "slab_gap_eV": 3.593, "highest_filled_state_shares": {"O": 0.94, "Si": 0.04, "Hf": 0.0, "Be": 0.03}, "lowest_empty_state_shares": {"O": 0.39, "Si": 0.0, "Hf": 0.6, "Be": 0.0}, "threshold_shift_V": 0.784, "largest_force_left_eV_per_angstrom": 0.038, "dopants": {"Be": {"effective_coordination_number": 3.11, "oxygen_bond_angstrom": 1.575, "share_of_its_oxygens_on_Si": 0.59, "share_of_its_oxygens_on_Hf": 0.64}}, "Si_O_Si_bridges": 40, "oxygens_on_one_Si": 16, "O_O_bonds": 0}, "structure_from_the_learned_potentials": {"cell_angstrom": [10.5, 10.5, 28.0], "elements": "O O O O O Si Si O O O O O O O Si O O Si O O O Si Si Si Si O O Si O O O Si O Si O O O O O O O Si O O O Si O Si O O Si Si O O Si O Si O O Si Si O O O Si O Si O O Si O Si O O O O Hf Hf O Hf Hf O O O O O O O O Hf O O Hf Hf O Hf O Hf Hf O O O Hf O Hf Hf O Hf O Hf O O O O Hf O Hf Hf O Hf O Hf O Hf O O O O O O O O O O O O O O O Hf Hf Hf O O Be O Be O Be O O O Be O Be O O Be Be Be", "tags": "0001000011000001111000010111010011111001001001101011111011010011100111102112122122111112222121222111112112221121221212221112111222121122212121121111111111111111", "positions_angstrom": [[8.595, 2.858, 5.491], [7.49, 2.323, 7.801], [4.572, 2.184, 8.085], [4.953, 2.859, 10.693], [8.938, 7.068, 8.742], [7.246, 3.088, 6.392], [4.482, 1.883, 6.496], [7.182, 4.684, 6.674], [8.091, 3.996, 13.086], [4.648, 0.175, 9.879], [0.291, 10.341, 8.155], [3.583, 8.041, 6.039], [9.866, 8.601, 6.449], [5.073, 6.066, 6.603], [10.054, 2.414, 6.093], [7.896, 5.425, 10.795], [1.058, 3.275, 11.294], [4.244, 1.739, 9.657], [0.605, 0.722, 11.575], [5.875, 2.416, 5.812], [7.478, 7.368, 6.641], [3.532, 6.531, 6.643], [8.811, 2.454, 8.723], [2.464, 8.764, 12.422], [6.568, 6.095, 7.177], [9.328, 3.636, 9.785], [2.695, 1.75, 10.15], [5.738, 4.051, 15.444], [2.935, 6.519, 8.164], [3.418, 4.829, 10.104], [10.207, 0.818, 5.755], [3.209, 9.513, 6.626], [2.896, 5.852, 15.302], [7.141, 7.891, 12.484], [2.477, 9.228, 10.837], [3.289, 9.761, 13.338], [8.893, 1.122, 9.604], [2.65, 5.409, 5.829], [6.499, 6.269, 8.798], [2.544, 1.756, 12.932], [4.184, 0.282, 6.251], [2.167, 3.931, 6.37], [0.899, 5.467, 9.789], [8.343, 9.506, 8.268], [10.048, 2.59, 7.703], [7.725, 6.65, 9.77], [6.914, 3.049, 15.077], [9.527, 10.202, 9.165], [5.23, 5.572, 11.677], [0.786, 3.398, 5.667], [4.338, 4.266, 11.26], [1.72, 1.813, 11.462], [9.867, 9.266, 10.405], [4.566, 7.984, 10.144], [0.058, 4.341, 10.626], [2.064, 4.099, 8.004], [3.744, 9.28, 9.757], [10.09, 5.188, 11.948], [1.741, 9.798, 6.031], [8.534, 5.32, 12.286], [8.673, 8.107, 7.473], [3.147, 9.31, 8.229], [8.136, 6.718, 13.06], [6.913, 10.275, 15.118], [8.013, 10.329, 13.987], [3.262, 2.797, 5.965], [2.335, 5.307, 9.075], [7.046, 7.729, 10.835], [8.297, 1.349, 13.53], [8.298, 2.832, 14.215], [7.602, 9.395, 12.735], [0.245, 10.005, 6.565], [4.059, 2.816, 22.443], [4.565, 0.449, 16.65], [5.0, 2.771, 18.813], [1.618, 2.816, 22.503], [8.779, 1.226, 18.385], [2.767, 4.565, 22.078], [9.267, 8.065, 20.489], [1.162, 10.018, 17.114], [0.179, 6.314, 20.979], [9.308, 9.82, 22.439], [5.317, 6.327, 18.731], [2.606, 9.852, 18.649], [2.637, 4.177, 17.211], [8.011, 6.22, 18.154], [2.04, 1.425, 17.316], [9.307, 2.819, 22.441], [6.866, 2.817, 22.496], [2.766, 1.065, 22.076], [6.547, 1.067, 20.678], [7.898, 3.243, 18.463], [8.013, 4.566, 22.07], [4.121, 4.667, 18.433], [1.618, 9.813, 22.502], [0.18, 2.817, 20.973], [9.27, 1.073, 20.485], [0.652, 2.772, 16.407], [3.769, 0.972, 18.307], [10.475, 9.676, 18.814], [4.29, 3.558, 15.029], [10.034, 0.957, 16.877], [2.766, 8.064, 22.079], [9.367, 9.515, 14.554], [1.587, 6.278, 16.959], [5.428, 6.317, 20.969], [6.543, 4.567, 20.679], [8.014, 8.066, 22.071], [2.29, 8.19, 16.876], [6.451, 6.567, 16.907], [4.019, 1.067, 20.491], [7.794, 8.002, 16.361], [6.867, 6.318, 22.494], [4.06, 9.819, 22.448], [9.138, 8.09, 18.329], [4.018, 8.071, 20.492], [3.77, 8.205, 18.35], [8.016, 1.067, 22.068], [1.295, 1.066, 20.687], [0.182, 9.814, 20.972], [0.093, 4.785, 16.791], [9.358, 4.646, 18.415], [0.035, 6.415, 18.823], [5.429, 2.817, 20.97], [5.586, 7.606, 12.868], [1.358, 10.475, 14.971], [10.409, 2.85, 18.73], [1.293, 4.568, 20.691], [1.62, 6.314, 22.509], [4.062, 6.317, 22.445], [2.822, 6.326, 18.524], [6.867, 9.818, 22.497], [5.198, 8.108, 16.862], [5.157, 9.809, 18.879], [9.264, 4.573, 20.486], [4.016, 4.571, 20.489], [9.308, 6.316, 22.45], [6.914, 1.368, 17.508], [1.295, 8.061, 20.69], [6.298, 9.997, 16.954], [5.428, 9.818, 20.973], [4.182, 6.111, 13.581], [7.947, 9.75, 18.319], [6.544, 8.068, 20.68], [0.334, 9.751, 11.425], [1.867, 3.311, 14.902], [0.386, 9.675, 14.084], [2.897, 7.22, 12.681], [2.474, 0.398, 13.891], [10.301, 8.147, 16.616], [5.823, 4.328, 17.086], [0.836, 8.946, 12.769], [2.838, 3.095, 13.682], [3.538, 4.23, 12.722], [6.488, 2.812, 17.946], [5.888, 5.662, 15.026], [9.561, 2.961, 15.165], [2.944, 4.226, 15.618], [5.316, 7.162, 11.136], [9.11, 8.459, 15.677]]}, "structure_after_r2SCAN": {"cell_angstrom": [10.5, 10.5, 28.0], "elements": "O O O O O Si Si O O O O O O O Si O O Si O O O Si Si Si Si O O Si O O O Si O Si O O O O O O O Si O O O Si O Si O O Si Si O O Si O Si O O Si Si O O O Si O Si O O Si O Si O O O O Hf Hf O Hf Hf O O O O O O O O Hf O O Hf Hf O Hf O Hf Hf O O O Hf O Hf Hf O Hf O Hf O O O O Hf O Hf Hf O Hf O Hf O Hf O O O O O O O O O O O O O O O Hf Hf Hf O O Be O Be O Be O O O Be O Be O O Be Be Be", "tags": "0001000011000001111000010111010011111001001001101011111011010011100111102112122122111112222121222111112112221121221212221112111222121122212121121111111111111111", "positions_angstrom": [[8.595, 2.858, 5.491], [7.49, 2.323, 7.801], [4.572, 2.184, 8.085], [4.972, 2.916, 10.658], [8.938, 7.068, 8.742], [7.246, 3.088, 6.392], [4.482, 1.883, 6.496], [7.182, 4.684, 6.674], [8.182, 4.408, 13.15], [4.63, 0.224, 9.904], [0.291, 10.341, 8.155], [3.583, 8.041, 6.039], [9.866, 8.601, 6.449], [5.073, 6.066, 6.603], [10.054, 2.414, 6.093], [7.956, 5.579, 10.818], [0.996, 3.298, 11.251], [4.249, 1.786, 9.645], [0.693, 0.707, 11.61], [5.875, 2.416, 5.812], [7.478, 7.368, 6.641], [3.532, 6.531, 6.643], [8.811, 2.454, 8.723], [2.617, 8.829, 12.407], [6.568, 6.095, 7.177], [9.278, 3.679, 9.774], [2.677, 1.823, 10.062], [6.216, 4.517, 15.356], [2.935, 6.519, 8.164], [3.445, 4.886, 10.088], [10.207, 0.818, 5.755], [3.209, 9.513, 6.626], [3.189, 6.175, 15.227], [7.286, 8.19, 12.324], [2.462, 9.252, 10.8], [3.471, 9.923, 13.18], [8.909, 1.128, 9.615], [2.65, 5.409, 5.829], [6.499, 6.269, 8.798], [2.612, 1.93, 12.801], [4.184, 0.282, 6.251], [2.167, 3.931, 6.37], [0.88, 5.491, 9.723], [8.343, 9.506, 8.268], [10.048, 2.59, 7.703], [7.718, 6.724, 9.738], [7.303, 3.373, 15.154], [9.527, 10.202, 9.165], [5.352, 5.659, 11.592], [0.786, 3.398, 5.667], [4.424, 4.361, 11.201], [1.721, 1.867, 11.377], [9.946, 9.284, 10.398], [4.594, 8.052, 10.138], [0.03, 4.392, 10.573], [2.064, 4.099, 8.004], [3.752, 9.325, 9.736], [10.2, 5.319, 11.889], [1.741, 9.798, 6.031], [8.685, 5.636, 12.255], [8.673, 8.107, 7.473], [3.147, 9.31, 8.229], [8.388, 7.115, 12.901], [7.126, 10.719, 14.92], [8.167, 10.718, 13.73], [3.262, 2.797, 5.965], [2.335, 5.307, 9.075], [7.118, 7.916, 10.702], [8.466, 1.751, 13.304], [8.573, 3.16, 14.122], [7.652, 9.728, 12.553], [0.245, 10.005, 6.565], [4.464, 3.259, 22.263], [4.902, 0.904, 16.477], [5.411, 3.186, 18.649], [2.022, 3.258, 22.324], [9.13, 1.625, 18.243], [3.172, 5.008, 21.898], [9.672, 8.507, 20.309], [1.495, 10.38, 16.919], [0.583, 6.757, 20.799], [9.713, 10.263, 22.26], [5.72, 6.79, 18.583], [2.967, 10.268, 18.447], [3.062, 4.508, 17.106], [8.421, 6.669, 17.941], [2.361, 1.796, 17.118], [9.712, 3.262, 22.262], [7.271, 3.26, 22.317], [3.171, 1.507, 21.897], [6.952, 1.51, 20.498], [8.286, 3.655, 18.301], [8.418, 5.009, 21.891], [4.547, 5.091, 18.271], [2.022, 10.256, 22.322], [0.585, 3.259, 20.793], [9.674, 1.516, 20.306], [0.954, 3.114, 16.281], [4.101, 1.406, 18.122], [10.841, 10.116, 18.664], [4.756, 4.206, 14.839], [10.34, 1.348, 16.721], [3.171, 8.506, 21.899], [9.538, 9.957, 14.296], [1.975, 6.588, 16.853], [5.833, 6.76, 20.789], [6.948, 5.01, 20.5], [8.418, 8.509, 21.891], [2.567, 8.523, 16.762], [6.81, 7.043, 16.754], [4.424, 1.51, 20.312], [8.063, 8.532, 16.221], [7.272, 6.76, 22.315], [4.465, 10.262, 22.269], [9.495, 8.554, 18.162], [4.423, 8.514, 20.312], [4.11, 8.619, 18.192], [8.421, 1.51, 21.889], [1.7, 1.509, 20.508], [0.587, 10.257, 20.793], [0.45, 5.153, 16.617], [9.719, 5.08, 18.239], [0.434, 6.838, 18.63], [5.834, 3.259, 20.79], [5.771, 7.759, 12.754], [1.581, 10.753, 14.798], [10.801, 3.282, 18.551], [1.698, 5.01, 20.512], [2.024, 6.757, 22.33], [4.467, 6.76, 22.266], [3.238, 6.707, 18.388], [7.272, 10.26, 22.317], [5.495, 8.537, 16.693], [5.504, 10.25, 18.701], [9.669, 5.016, 20.307], [4.42, 5.014, 20.309], [9.713, 6.759, 22.271], [7.272, 1.764, 17.378], [1.7, 8.504, 20.51], [6.629, 10.424, 16.79], [5.833, 10.26, 20.794], [4.462, 6.222, 13.522], [8.287, 10.172, 18.206], [6.949, 8.511, 20.5], [0.565, 9.709, 11.309], [2.256, 3.601, 14.826], [0.569, 10.0, 13.882], [3.126, 7.316, 12.658], [2.698, 0.594, 13.726], [10.545, 8.757, 16.424], [6.237, 4.795, 16.988], [1.008, 8.986, 12.778], [2.776, 3.328, 13.425], [3.605, 4.381, 12.632], [6.872, 3.212, 17.801], [6.402, 6.107, 14.915], [9.936, 3.27, 14.927], [3.33, 4.54, 15.497], [5.404, 7.284, 11.112], [9.343, 9.006, 15.502]]}, "run_times": ["melt and quench of 2 cells with the learned potential PET-MAD, 64 runs (160 atoms): 2,552 to 5,423 s each on 4 vCPUs (AMD EPYC, Intel Xeon).", "r²SCAN relaxation, 127 runs (160 atoms): 100 to 763 s each on 16 vCPUs (AMD EPYC, Intel Xeon).", "HSE06 single point, 4 runs (160 atoms): 381 to 795 s each on 16 vCPUs (AMD EPYC, Intel Xeon)."]}